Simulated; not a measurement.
{"property": "hyperfine couplings of a paramagnetic defect, as ESR and ENDOR would see them", "host": "rock-salt MgO", "formula": "MgO", "defect": "Ag on a site of Mg", "symbol": "Ag_Mg", "charge": 1, "spin_S": "1", "method": "Every coupling is calculated by DFT, and not measured, in the plane-wave PAW program VASP 6.6.1 (a patched build), with the tensors as in Szász, Hornos, Marsman and Gali (Phys. Rev. B 88, 075202). Each is under its method's name: the screened hybrid HSE06; DD-PBE0, an unscreened hybrid with a share of 1/ε∞ = 0.333 of exact exchange (with ε∞ from r²SCAN in our DFT code); the meta-GGA r²SCAN; or the GGA PBEsol. With less exact exchange a trapped carrier tends to spread further. The cell has 160 sites, on r²SCAN's lattice from our DFT code, with the Γ point alone, a cutoff of 405 eV and the PAW files Ag_sv_GW, Mg_pv and O. The starting structure and the spin came from an earlier search over sites, shapes and spins, in r²SCAN and HSE06 in our DFT code. HSE06 relaxed it at that spin, aiming at forces under 0.05 eV/Å. Each method was then made self-consistent at that one structure and spin, from HSE06's orbitals. The contact term includes VASP's perturbative term for the core's polarisation at Ag and O, which VASP finds with a GGA's potential in every method. It leaves out the frozen core's polarisation at Mg. No zero-field splitting is given, since this method can't give one for spins on heavier atoms or on separate anions. The calculation is scalar-relativistic, with no spin–orbit coupling, and so has no g shift and no orbital term. It has no vibrations either. Nuclear spins, moments and abundances are from EasySpin's table, after Stone (IAEA INDC(NDS)-0658 and 0650).", "lab_check": "For transition-metal guests' own nuclei, the method missed its check against 28 measured couplings: HSE06's median error in a coupling's size was 39%, with 8 within 30%. DD-PBE0's was 39%, r²SCAN's 51% and PBEsol's 48%. Even the 16 d³ and d⁵ ions of V to Fe, which have little orbital moment, were all too small in size in HSE06, by 30 to 57%. The 5 d⁷ and d⁸ ions of Co, Ni and Cu, whose orbital term is left out, were all too large, by 15 to 216%. For nuclei other than transition-metal guests' own, the method passed its check against 73 measured couplings of 45 centres: HSE06's median error in a coupling's size was 7%, with 65 within 30%. DD-PBE0's was 7%, r²SCAN's 10% and PBEsol's 19%. HSE06's median error in 16 measured quadrupole couplings' sizes was 8%, and 58 of 71 centres had the point group of their source's model. Signs weren't checked, and many of the measured values were read from abstracts or from others' tables. Another 8 measured centres have no finished calculation.", "known_error": "In tests in HSE06 on a few centres, the largest coupling of the atom with the most spin changed by up to 7% in a cell twice as large (5 centres, in SiC, AlN, Si₃N₄ and HfO₂), by up to 3% with a higher cutoff and finer grids (9 centres), and by under 1% when relaxed further (10). In the first two of those tests, weaker couplings changed by up to 11% and 6%. All of those were at the Γ point. For five more centres in smaller cells of InGaZnO₄, In₂O₃ and ZnO, three of them at a mean-value point, the higher cutoff and finer grids changed none by over 4%. In narrower gaps the spin reaches further, and the errors are larger: for Se⁺ in Si, in PBEsol, 512 sites on a mesh changed the nearest Si's coupling by about 20%, and a weaker one by over a factor of two. Each PAW file was tested on a few small radicals or free ions, against all-electron X2C in PySCF in the same functional, with the coupling's operator by our own code. Each isotope below has VASP's error in a for the worst test with s-like spin, and for the worst with pure p or d spin, whose a comes from polarisation alone, where there was such a test. Those errors are percentages of the all-electron HSE06 value, and a positive one lies on the side away from zero. With p or d spin, much of r²SCAN's and PBEsol's difference from HSE06 in a is this error in the core's treatment, so b and the atoms' spins compare the functionals more fairly. The field gradients weren't tested in that way. Quadrupole couplings of B, Zn, Ga, Ge and In may be somewhat off. Searching 47 defects again, with three times the random moves, found a state that was over 0.1 eV lower at 5 of their 154 stable charges (3%), all in oxides.", "definitions": "Couplings are for H = S·A·I, with the state's whole spin S, and include the sign of the isotope's magnetic moment. The isotropic part a is the contact term. The axial part b is half of the dipolar principal value of largest size, so an axial tensor has a + 2b along its axis and a − b across it. At g = 2, 28.0 MHz splits a line by 1 mT. Vzz is the electric field gradient's principal value of largest size, and η is |Vxx − Vyy|/|Vzz|. In the methods other than HSE06, b and Vzz are from the principal values whose axes lie nearest to HSE06's. An atom's spin is the net spin, in electrons, of all the space that is nearer to it than to any other atom, so a vacancy's is shared among its neighbours. The parts by angular momentum are those within its PAW sphere, which misses much of a diffuse orbital and can take in some of a neighbour's. Places are in Å from the defect's middle. They and the axes are in the Cartesian frame of the primitive cell below. A small v is a vacancy.", "notes": ["Spin lies in the d shell of Ag. Except in high-spin d⁵ and octahedral d³, the missing orbital term can change its couplings by up to a factor of three, or even their sign."], "structure_in_HSE06": {"in_words": "One Ag lies on a 6-fold site of Mg, with 6 O at 2.15 Å.", "atoms_as_element_x_y_z_spin": ["Ag 0.00 0.00 0.00 0.78", "O 2.15 0.00 0.00 0.19", "O 0.00 0.00 -2.15 0.19", "O -2.15 0.00 0.00 0.19", "O 0.00 0.00 2.15 0.19", "O 0.00 2.15 0.00 0.19", "O 0.00 -2.15 0.00 0.19"]}, "spin_on_all_atoms_by_element": {"HSE06": {"Ag": 0.78, "Mg": 0.01, "O": 1.21}, "DD-PBE0": {"Ag": 0.81, "Mg": 0.0, "O": 1.19}, "r²SCAN": {"Ag": 0.75, "Mg": 0.01, "O": 1.23}, "PBEsol": {"Ag": 0.72, "Mg": 0.03, "O": 1.25}}, "isotopes": {"¹⁰⁷Ag": {"I": "1/2", "γ/2π_MHz/T": -1.731, "natural_abundance_percent": 51.839, "tests_on_radicals": {"with pure d spin": {"all_electron_a_in_HSE06_MHz": 108, "VASP's_error_percent": {"HSE06": 2}}, "with s-like spin": {"all_electron_a_in_HSE06_MHz": -1759, "VASP's_error_percent": {"HSE06": 1, "r²SCAN": 1, "PBEsol": 0}}, "VASP's_error_in_b_in_HSE06_percent": 1}}, "¹⁷O": {"I": "5/2", "γ/2π_MHz/T": -5.774, "Q_barn": -0.0256, "natural_abundance_percent": 0.038, "tests_on_radicals": {"with s-like spin": {"all_electron_a_in_HSE06_MHz": -275, "VASP's_error_percent": {"HSE06": 3, "r²SCAN": 15, "PBEsol": 6}}, "with pure p spin": {"all_electron_a_in_HSE06_MHz": -58.8, "VASP's_error_percent": {"HSE06": 5, "r²SCAN": 69, "PBEsol": 19}}, "VASP's_error_in_b_in_HSE06_percent": 2}}, "²⁵Mg": {"I": "5/2", "γ/2π_MHz/T": -2.608, "Q_barn": 0.199, "natural_abundance_percent": 10.0, "tests_on_radicals": {"with s-like spin": {"all_electron_a_in_HSE06_MHz": -177, "VASP's_error_percent": {"HSE06": 0, "r²SCAN": -6, "PBEsol": 0}}, "VASP's_error_in_b_in_HSE06_percent": 1}}}, "about_the_shells": "No symmetry was imposed on the runs. The approximate point group has those of the crystal's operations that keep the nearby atoms within 0.07 Å (0.2 Å in a flexible network, if its bonds match), and the main spins and their couplings within 15%, in HSE06 or on a mesh if one was run. Spins and tensors are averaged over it, since the supercell and its k-point often have less symmetry than the defect. Where they split like nuclei by more than that, the group found is too low. A shell is the nuclei of one element that lie about as far from the defect's middle and whose principal values match within about 5% of the largest, by symmetry or by chance. Its values are their mean, and its place, neighbours and axis are those of one of them. Only the defect's own atoms, those with the most spin and the most strongly coupled are given, and none that lies nearly as close to the defect's image in the next cell. The values are for one frozen structure, whose spin can be gathered on fewer atoms than ESR finds. A real centre that hops or tunnels between like distortions shows their average, and one on another of the host's sites may differ.", "approximate_point_group": "Oh", "shells": [{"nucleus": "¹⁰⁷Ag", "count": 1, "role": "the defect's own and the one with the most spin in HSE06", "place_Å": "0.00 0.00 0.00", "neighbours": "6 O at 2.15 Å", "spin_on_each_atom": {"HSE06": 0.784, "DD-PBE0": 0.811, "r²SCAN": 0.753, "PBEsol": 0.721}, "spin_in_its_sphere_in_HSE06": {"s": -0.011, "p": -0.013, "d": 0.838, "f": -0.001}, "isotropic_a_MHz": {"HSE06": 102, "DD-PBE0": 117, "r²SCAN": 84.8, "PBEsol": 49.6}, "core's_part_of_a_in_HSE06_MHz": 17.5, "axial_b_MHz": {"HSE06": 0.0, "DD-PBE0": 0.0, "r²SCAN": 0.0, "PBEsol": 0.0}, "principal_values_in_HSE06_MHz": [102, 102, 102]}, {"nucleus": "¹⁷O", "count": 6, "place_Å": "2.15 0.00 0.00", "from_the_nearest_atom_with_the_most_spin_Å": 2.15, "neighbours": "5 Mg at 2.11 to 2.13 Å and 1 Ag at 2.15 Å", "spin_on_each_atom": {"HSE06": 0.189, "DD-PBE0": 0.188, "r²SCAN": 0.188, "PBEsol": 0.186}, "spin_in_its_sphere_in_HSE06": {"s": 0.008, "p": 0.167}, "isotropic_a_MHz": {"HSE06": -26.1, "DD-PBE0": -27.9, "r²SCAN": -30.0, "PBEsol": -21.6}, "core's_part_of_a_in_HSE06_MHz": 13.6, "axial_b_MHz": {"HSE06": -16.7, "DD-PBE0": -16.8, "r²SCAN": -16.3, "PBEsol": -15.3}, "principal_values_in_HSE06_MHz": [-59.4, -9.4, -9.4], "axis_of_b_in_HSE06": "1.00 0.00 0.00", "quadrupole_coupling_eQVzz/h_MHz": {"HSE06": -4.7, "DD-PBE0": -4.73, "r²SCAN": -4.5, "PBEsol": -4.46}, "η_in_HSE06": 0.0}, {"nucleus": "²⁵Mg", "count": 6, "place_Å": "4.25 0.00 0.00", "from_the_nearest_atom_with_the_most_spin_Å": 4.25, "neighbours": "6 O at 2.06 to 2.11 Å", "spin_on_each_atom": {"HSE06": 0.008, "DD-PBE0": 0.008, "r²SCAN": 0.009, "PBEsol": 0.009}, "spin_in_its_sphere_in_HSE06": {"s": 0.001, "p": 0.002, "d": 0.001}, "isotropic_a_MHz": {"HSE06": -0.84, "DD-PBE0": -0.79, "r²SCAN": -0.95, "PBEsol": -1.12}, "axial_b_MHz": {"HSE06": -0.28, "DD-PBE0": -0.27, "r²SCAN": -0.29, "PBEsol": -0.27}, "principal_values_in_HSE06_MHz": [-1.39, -0.56, -0.56], "axis_of_b_in_HSE06": "1.00 0.00 0.00", "quadrupole_coupling_eQVzz/h_MHz": {"HSE06": 1.04, "DD-PBE0": 1.06, "r²SCAN": 0.97, "PBEsol": 0.93}, "η_in_HSE06": 0.0}, {"nucleus": "²⁵Mg", "count": 12, "place_Å": "2.13 0.00 -2.13", "from_the_nearest_atom_with_the_most_spin_Å": 3.01, "neighbours": "6 O at 2.08 to 2.13 Å", "spin_on_each_atom": {"HSE06": -0.004, "DD-PBE0": -0.004, "r²SCAN": -0.003, "PBEsol": -0.002}, "spin_in_its_sphere_in_HSE06": {"p": -0.001}, "isotropic_a_MHz": {"HSE06": 0.52, "DD-PBE0": 0.53, "r²SCAN": 0.52, "PBEsol": 0.51}, "axial_b_MHz": {"HSE06": -0.09, "DD-PBE0": -0.09, "r²SCAN": -0.09, "PBEsol": -0.09}, "principal_values_in_HSE06_MHz": [0.64, 0.56, 0.34], "axis_of_b_in_HSE06": "0.71 0.00 -0.71", "quadrupole_coupling_eQVzz/h_MHz": {"HSE06": -1.41, "DD-PBE0": -1.43, "r²SCAN": -1.41, "PBEsol": -1.3}, "η_in_HSE06": 0.94}], "agreement_between_methods": {"about": "Each is against HSE06. The overlap is 1 − Σ|s − s′|/Σ(|s| + |s′|) over all atoms, and is 1 where their spins are the same. The counts and the mean are over the shells above that have a principal value of 5 MHz or more in HSE06, and the mean is of the changes' sizes, in the principal value whose axis lies nearest to that of HSE06's largest.", "DD-PBE0": {"overlap_of_the_atoms'_spins": 0.99, "shells_with_the_same_sign_of_a": "2 of 2", "same_strongest_shell": true, "mean_change_in_the_largest_principal_value_percent": 9}, "r²SCAN": {"overlap_of_the_atoms'_spins": 0.98, "shells_with_the_same_sign_of_a": "2 of 2", "same_strongest_shell": true, "mean_change_in_the_largest_principal_value_percent": 11}, "PBEsol": {"overlap_of_the_atoms'_spins": 0.96, "shells_with_the_same_sign_of_a": "2 of 2", "same_strongest_shell": false, "mean_change_in_the_largest_principal_value_percent": 32}}, "host_crystal": {"space_group": "Fm-3m", "primitive_cell_Å": ["2.1019 -2.1019 0.0000", "-2.1019 0.0000 -2.1019", "2.1019 2.1019 0.0000"], "supercell_matrix": [[1, 4, 5], [-1, -2, 3], [3, -2, -1]], "nearest_image_Å": 12.6}, "run_times": ["a rough start in PBEsol or PBEsol+U, an HSE06 relaxation, and the couplings in HSE06 and then in the three other methods, in VASP (160 atoms): 3,794 s on 16 vCPUs (AMD EPYC)."]}